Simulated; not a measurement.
{"fragment": "I", "formula": "I", "face": "IrAl(110)", "about": "Part of a network of reactions for the thermal atomic layer deposition of IrAl on itself. The slab was cut from the crystal at rev-vdW-DF2's lattice (a = 3.006 Å), and is 6.5 Å thick, with its lowest 50% of atoms held and Al and Ir outermost. In rev-vdW-DF2 it had the lowest surface energy, by only 1 to 3%, of 8 endings of 5 low-index faces that aren't polar, each in its smallest cell, at chemical potentials midway between those of the film's equilibria with its two neighbouring solids. In rev-vdW-DF2's tests of this slab with Cl, CO and an adatom, a finer k-mesh than the energies' moved an energy of adsorption by up to 0.04 eV (2.2%), a wider cell (where the site was the same) by 0.02 eV (1.0%), and more held layers by 0.08 eV (4.1%), where the percentages are of those energies' mean size.", "method": "Plane-wave PAW DFT. rev-vdW-DF2 made the structures and vibrations, from starts that learned potentials proposed, and r²SCAN+rVV10, optB88-vdW and RPBE are single points on those structures. optB88-vdW is close kin to rev-vdW-DF2, so their agreement shows little, and RPBE has no dispersion, so it binds large fragments too weakly. A star marks what is adsorbed. Each fragment is alone in its cell on a clean face, where a film that grows is crowded and rough. Energies are electronic, with no zero-point energy unless they say so. The slab is Al32Ir32, with its lowest 32 atoms held, in a cell of 1.02 nm² by 22.5 Å, with a dipole correction. Its k-mesh is 2×2 shifted for structures and 3×3 for energies, which are extrapolated from a Gaussian smearing of 0.2 eV. Each energy had a search for lower electronic states. rev-vdW-DF2's also tested for a magnet, and the other methods have spin only where it found one. Free molecules and solids were relaxed in rev-vdW-DF2 too, in cells and meshes of their own, and each method has one cutoff for them and the slab. Atoms count as bonded within 1.22 times the sum of their covalent radii plus 0.1 Å, and hollows of different stacking aren't told apart. Wavenumbers are with the slab held still, so by the reduced mass the stretch of a bond to one of its atoms is too low, by up to about half where that atom is much the lighter.", "search": "The learned potential PET-MAD relaxed 32 starts, which were made by docking it at random sites. Another learned potential relaxed 48 more starts. DFT relaxed 4 of the proposed structures.", "known_errors": ["Against 9 binding energies of H, O and small molecules on Ru, Rh and Ir, derived from measurements, the mean absolute error was 0.33 eV (29% of the mean size) in rev-vdW-DF2, 0.49 (43%) in r²SCAN+rVV10, 0.33 (29%) in optB88-vdW and 0.29 (25%) in RPBE. In rev-vdW-DF2, all of them were too strong. RPBE's error is mostly that of NH₃ and two alkanes, which it binds too weakly or not at all. In rev-vdW-DF2, 7 differences between them of over 0.2 eV (0.61 on average) were 25% off, and 100% had the right sign. So rev-vdW-DF2 missed our pass mark (0.2 eV and 25%, with differences under 50% off and 85% right in sign). Trends between faces are barely tested. No measured case had a halogen, a precursor or a large ligand, or was on Mo or a compound.", "A random 75 early fragments were searched again, about three times as hard and from another seed. In rev-vdW-DF2 that found a state over 0.1 eV lower (3% of a mean formation energy) in 6 of them, by at most 0.8 eV. The larger ones among them had had about 50 to 65 starts on PET-MAD, where later ones have 112."], "adsorption_energy_eV": {"reaction": "I(g) → I*", "unpaired_electrons_in_the_gas": 1, "rev-vdW-DF2": -2.93, "r²SCAN+rVV10": -3.08, "optB88-vdW": -2.84, "RPBE": -2.33, "range": "0.75 eV, 27% of their mean size (0.24 eV without RPBE)", "signs": "agree"}, "formation_energy_eV": {"reaction": "HI(g) → I* + 0.5 H2(g)", "rev-vdW-DF2": -1.8, "r²SCAN+rVV10": -1.99, "optB88-vdW": -1.77, "RPBE": -1.3, "range": "0.69 eV, 40% of their mean size (0.22 eV without RPBE)", "signs": "agree"}, "desorption": {"about": "Whole, by detailed balance with an ideal gas, assuming that every collision sticks with no barrier, on 15 sites a nm². It may react sooner. The adsorbate's atoms vibrate harmonically on a rigid slab, with imaginary modes and those under 50 cm⁻¹ raised to that, which understates the entropy of what is loosely bound.", "°C": [200, 300, 400], "rev-vdW-DF2_zero_point_change_on_adsorbing_eV": 0.01, "free_energy_of_adsorption_at_10_Pa_eV": {"rev-vdW-DF2": [-1.94, -1.73, -1.53], "r²SCAN+rVV10": [-2.09, -1.89, -1.68], "optB88-vdW": [-1.85, -1.65, -1.44], "RPBE": [-1.34, -1.14, -0.93]}, "log10_rate_constant_per_s": {"rev-vdW-DF2": [-16.8, -11.4, -7.6], "r²SCAN+rVV10": [-18.4, -12.8, -8.8], "optB88-vdW": [-15.9, -10.7, -7.0], "RPBE": [-10.4, -6.2, -3.2], "range": [8.0, 6.6, 5.6], "range_without_RPBE": [2.5, 2.1, 1.8]}}, "in_rev-vdW-DF2": {"bonded": "I to 1 Al and 2 Ir", "bonds_to_the_slab_Å": {"I1–Ir(s)": [2.81, 2.81], "I1–Al(s)": [2.94]}, "bader_charge_e": -0.21, "work_function_eV": {"clean": 5.22, "with_it": 4.97}, "d_band_centre_of_the_bonded_atoms_when_clean_eV": -1.69, "largest_move_of_a_slab_atom_Å": 0.13, "wavenumbers_cm-1": "37 61 117", "poses_and_their_eV_above_it_on_the_structures_mesh": [["I to 1 Al and 2 Ir", 0.0], ["I to 2 Al and 1 Ir", 0.2]], "structure_Å": "I1 0.00 0.00 2.17; Al(s) 1.54 -1.09 -0.08; Ir(s) 0.53 1.41 -0.19; Ir(s) -1.15 -0.97 -0.19"}, "run_times": ["a search for a fragment's poses with the learned potential PET-MAD (65 atoms): 29 s on 16 vCPUs (AMD EPYC).", "relaxations with a learned potential, and not DFT (65 atoms): 3 s on one shared H100.", "rev-vdW-DF2 relaxation of a slab, 5 runs (64 to 65 atoms): 18 to 150 s each on 16 vCPUs (AMD EPYC, Intel Xeon).", "rev-vdW-DF2 single point on a slab, with a search for lower electronic states, 3 runs (64 to 65 atoms): 18 to 173 s each on 16 vCPUs (AMD EPYC).", "r²SCAN+rVV10 single point on a slab, with a search for lower electronic states, 2 runs (64 to 65 atoms): 67 to 91 s each on 16 vCPUs (AMD EPYC).", "optB88-vdW single point on a slab, with a search for lower electronic states, 2 runs (64 to 65 atoms): 24 to 43 s each on 16 vCPUs (AMD EPYC, Intel Xeon).", "RPBE single point on a slab, with a search for lower electronic states, 2 runs (64 to 65 atoms): 18 to 20 s each on 16 vCPUs (AMD EPYC).", "rev-vdW-DF2 force constants of an adsorbate by finite differences in the DFT code (65 atoms): 42 s on 16 vCPUs (AMD EPYC)."]}